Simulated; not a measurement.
{"formula": "GaP", "space_group": "F-43m", "property": "the elastic constants, and the bulk, shear and Young's moduli", "method": {"name": "small strains, starting from the crystal as relaxed in r²SCAN", "program": "our DFT code", "run_in": "r²SCAN", "as_run": ["Our DFT code strained the relaxed crystal, in r²SCAN."], "in_general": "The cell is strained slightly along each independent direction, its atoms are relaxed, and the elastic constants are read from the stresses, in the ground state's own method and magnetic order. The moduli are Hill's means for a dense polycrystal at 0 K. They say how a perfect crystal gives at first, and nothing of when it yields or breaks. Our DFT code, VASP or ABINIT gives the forces and stresses, and our own scripts fit the constants to them. Outside our DFT code they also relax the atoms, and they correct VASP's stress for its cutoff."}, "notes": ["Our DFT code strained the relaxed crystal, in r²SCAN."], "structure": {"cell": {"a": 5.451}, "sites": [["Ga", "4a", 0, 0, 0], ["P", "4c", 0.25, 0.25, 0.25]], "relaxed_in": "r²SCAN", "starting_structure": "a measured one from the Crystallography Open Database"}, "values": {"bulk_modulus_in_GPa": 88, "shear_modulus_in_GPa": 58, "Young's_modulus_in_GPa": 142}, "notes_on_the_results": {"notes": ["Elastic constants in GPa (atoms relaxed under strains of about 1%): C₁₁ = 142, C₁₂ = 60.5, C₄₄ = 73.2.", "A polycrystal, by Hill's mean: bulk modulus 87.8 GPa, shear modulus 57.9 GPa, Young's modulus 142 GPa, Poisson's ratio 0.23."]}, "run_times": {"this_calculation": ["Our DFT code, r²SCAN relaxation in a fixed cell for the elastic constants, 2 runs (2 atoms, 432 k-points, 3 steps): 7 s each on 4 vCPUs (Intel Xeon)."]}}